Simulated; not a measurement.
{"series": "Loss of X from Ge(OEt)X3 as a radical, in the gas", "what_changes": "the ligand X", "about": "These values are gathered from the members' own records, and the series may have further members that aren't given here. A pair of members is compared in the methods that have both. The methods disagree on it if two put it in opposite orders, each by more than any stated margin, and it's otherwise too close to tell if one is within that margin. Signs are counted likewise. A percentage is null where the mean size is within the margin. Agreement between methods doesn't show that they're right.", "quantities": [{"quantity": "the reaction's enthalpy at 298 K, in kJ/mol", "methods_and_checks": ["Single points, in Gaussian bases, on PBE0-D3(BJ) structures, with shared vibrational and spin–orbit terms. CCSD(T) is in a triple-zeta basis, with MP2's correction to quadruple zeta. A member may never have been made. The check that follows covers only the members that are marked as within it. On 36 measured main-group bond enthalpies (nearly all to H, halogens or alkyls, and none of them to Ga or In), ωB97M-V is off by a mean of 10 kJ/mol (3.1%), and passes the marks that were set beforehand."], "members": [{"member": "GeH3(OEt) (X = H)", "note": "It's within the check.", "ωB97M-V": 343.4, "PBE0-D3(BJ)": 332.5, "r²SCAN-D4": 332.9, "ωB97M(2)": 349.6, "CCSD(T)": 352.4}, {"member": "GeMe3(OEt) (X = Me)", "note": "It's within the check.", "ωB97M-V": 334.6, "PBE0-D3(BJ)": 325.5, "r²SCAN-D4": 307.0, "ωB97M(2)": 341.2, "CCSD(T)": 338.7}, {"member": "GeCl3(OEt) (X = Cl)", "note": "It's within the check.", "ωB97M-V": 377.5, "PBE0-D3(BJ)": 371.8, "r²SCAN-D4": 368.2, "ωB97M(2)": 384.6, "CCSD(T)": 382.4}], "agreement": {"margin": 4.0, "all methods": {"on_each_member's_sign": {"agree": 3, "disagree": 0}, "on_each_pair's_order": {"agree": 3, "disagree": 0}}, "PBE0-D3(BJ) against ωB97M-V": {"on_each_member's_sign": {"agree": 3, "disagree": 0}, "on_each_pair's_order": {"agree": 3, "disagree": 0}, "mean_difference": -8.57, "mean_absolute_difference_as_percent_of_the_mean_size": 2.4, "mean_absolute_difference_in_changes_between_members_as_percent_of_their_mean_size": 12.1}, "r²SCAN-D4 against ωB97M-V": {"on_each_member's_sign": {"agree": 3, "disagree": 0}, "on_each_pair's_order": {"agree": 3, "disagree": 0}, "mean_difference": -15.8, "mean_absolute_difference_as_percent_of_the_mean_size": 4.5, "mean_absolute_difference_in_changes_between_members_as_percent_of_their_mean_size": 42.7}, "ωB97M(2) against ωB97M-V": {"on_each_member's_sign": {"agree": 3, "disagree": 0}, "on_each_pair's_order": {"agree": 3, "disagree": 0}, "mean_difference": 6.63, "mean_absolute_difference_as_percent_of_the_mean_size": 1.9, "mean_absolute_difference_in_changes_between_members_as_percent_of_their_mean_size": 2.1}, "CCSD(T) against ωB97M-V": {"on_each_member's_sign": {"agree": 3, "disagree": 0}, "on_each_pair's_order": {"agree": 3, "disagree": 0}, "mean_difference": 6.0, "mean_absolute_difference_as_percent_of_the_mean_size": 1.7, "mean_absolute_difference_in_changes_between_members_as_percent_of_their_mean_size": 11.4}}}, {"quantity": "the length of the bond that breaks, in Å", "methods_and_checks": ["Relaxed in PBE0-D3(BJ), in the DFT code. On 33 measured gas-phase bond lengths, PBE0-D3(BJ) is off by a mean of 0.009 Å (0.5%), and passes the marks that were set beforehand."], "members": [{"member": "GeH3(OEt) (X = H)", "PBE0-D3(BJ)": 1.533}, {"member": "GeMe3(OEt) (X = Me)", "PBE0-D3(BJ)": 1.946}, {"member": "GeCl3(OEt) (X = Cl)", "PBE0-D3(BJ)": 2.125}]}]}